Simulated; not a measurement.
{"material": "A free film of polar orthorhombic (Pca2₁) Hf0.5Zr0.5O2 with (101) faces, 8 layers of cations thick, at its crystal's own lattice, with 1 × (O²⁻ added on the polarisation's positive face and O²⁻ taken off on its negative one) in the cell", "series": ["A free film of polar orthorhombic (Pca2₁) Hf0.5Zr0.5O2 with (101) faces, 8 layers of cations thick, at its crystal's own lattice. What changes is what cancels the polarisation's bound charge."], "method": "Plane-wave PAW DFT in VASP 6.6.1, with static nuclei and a 600 eV cutoff, on a neutral periodic film of Zr8Hf8O32 with 14 Å of vacuum and a dipole correction. It was cut from the crystal's r²SCAN+rVV10 structure (indexed on a cell of 5.248, 5.039 and 5.061 Å at 90.0°, 90.2° and 90.0°), with a face of 5.039 × 7.304 Å at 90.0°. Hf and Zr fill alternate planes, which cross the film. Energies are on a 2×1 k-mesh that is shifted off Γ. Levels are on a 2×2 one with Γ, which can miss a band's edge, and so are HSE06's energies, as differences from r²SCAN+rVV10's. One-shot HSE06 is HSE06's energy and levels on r²SCAN+rVV10's orbitals, without self-consistency. There is no vibrational energy, substrate or electrode. The learned potential PET-MAD, with an electrostatic term of ours, relaxed 738 arrangements of a face on 1 cut of the crystal, with the inside held, and then 28 whole films. It also relaxed 2 starts made from the forms that like films take at another thickness or strain, in a smaller cell or in a like compound, or from its own with Hf and Zr exchanged. With steps from PET-MAD, r²SCAN+rVV10 relaxed 3 structures, and this is the lowest that keeps the phase. The others ended -0.92 and -1.01 eV from it. No larger cell was searched, and no other phase unless this film or a like one fell into it. Every atom was free, with no symmetry. The other functionals' values are single points on that structure and on its crystal's. By our own marks, a film keeps its phase if at most a twentieth of its middle layers' bonds break, as few are new, and as vectors they lie within 0.35 Å of the crystal's on average. A bond that moves by over 1.2 Å counts as broken.", "known_errors": ["We have no measured energy for this sort of ending.", "The crystals' ionisation energies in HSE06, one-shot or self-consistent, against 9 from photoemission on oxides and GaN: 7% off on average (our mark is 10%), and 3 are too large in size; the changes between them are 71% off (mark 50%), and 24 of 27 go the right way. This missed our marks.", "A search with twice the effort, from another seed, found a lower form, by over 0.02 J/m², in 3 of 34 films with an ending or moved ions that keep their phase. The largest gain was 0.09 J/m², or 8% of their mean surface energy.", "The records give the forms so found, but a film with no such start may have missed as much.", "In PBEsol, Quantum ESPRESSO's energies for each area differ from VASP's by 1.1% on average, in 82 of our bare films.", "On average over the 306 of our bare Hf0.5Zr0.5O2 films that had both, one-shot HSE06 differs from self-consistent HSE06 by 0.2% in the energy for each area, +0.05 eV (+0.6%) in the ionisation energy and +0.13 eV (+2.4%) in the gap."], "doubts": ["Some of these results are doubtful; see the notes after them."], "thickness_at_the_crystal's_density_nm": 1.45, "r²SCAN+rVV10_phase": "Of the 81 bonds that its middle has as cut, it has broken 1, and it has made 1 new. As vectors they lie 0.26 Å from the crystal's. The coordination there is 6.7. So it keeps its phase. It is only metastable, as another film that was found lies 1.01 eV a cell (63 meV per cation) lower in r²SCAN+rVV10, at the same lattice. Of the 81 bonds that that one's middle has as cut, it has broken 10, and it has made 5 new. As vectors they lie 0.47 Å from the crystal's. The coordination there is 6.8. So it has left its phase, as it was cut. Of the compound's crystals that we calculated, each turned and strained to fit, the nearest to its middle is polar orthorhombic (Pca2₁), with the atoms a root-mean-square 0.33 Å off, and the next is monoclinic (P2₁/c), at 0.41 Å. That is no close fit.", "energies": {"about": "The film's energy over that of its crystal, for the area of its two faces, so it's their mean.", "excess_energy_J_per_m2": {"r²SCAN+rVV10": 2.317, "r²SCAN": 2.083, "PBEsol": 1.938, "LDA": 2.178, "one-shot HSE06": 1.99, "HSE06": 1.987, "spread_as_percent_of_the_main_value": 16}, "the_compound's_usual_phase": "monoclinic (P2₁/c)", "the_film's_energy_over_that_phase's_crystal_meV_per_cation": {"r²SCAN+rVV10": 703.9, "r²SCAN": 652.8, "PBEsol": 611.7, "LDA": 668.8, "one-shot HSE06": 637.6, "HSE06": 636.9}, "its_own_crystal's_part_of_that_meV_per_cation": {"r²SCAN+rVV10": 38.7, "r²SCAN": 54.6, "PBEsol": 55.2, "LDA": 43.3, "one-shot HSE06": 66.1, "HSE06": 66.5}, "energy_of_the_change_from_the_bare_film_eV": {"for": "each pair of charges", "r²SCAN+rVV10": 0.504, "r²SCAN": 0.607, "PBEsol": 0.488, "LDA": 0.563, "one-shot HSE06": 0.86, "HSE06": 0.877, "methods_agree_on_the_sign": "yes"}}, "r²SCAN+rVV10_stress": {"about": "The film's stress beyond its crystal's, as the mean of its two faces. It's positive where a face would shrink, and x is along the cell's first axis.", "excess_stress_N_per_m": {"xx": -0.61, "yy": 5.15, "xy": -0.91}}, "r²SCAN+rVV10_polarisation": {"the_crystal's_bound_charge_by_formal_charges": "0.87 e on each face of the cell (38 μC/cm²), positive on the bottom", "opposite_charge_of_the_moved_ions_e": 2, "cations'_mean_shift_against_the_anions_along_x_y_and_the_normal_A": {"in_the_crystal": [0.0, -0.211, -0.197], "in_the_film's_middle": [0.002, -0.277, -0.374]}, "about_that_shift": "The film's is the crystal's, plus the mean change in each middle cation's offset from the centre of the 8 anions that are its nearest in the unstrained crystal.", "that_shift_in_the_middle_along_the_crystal's_as_percent_of_it": 158}, "levels_eV": {"the_top's_vacuum_over_the_bottom's": {"r²SCAN+rVV10": -2.43, "r²SCAN": -2.44, "PBEsol": -2.22, "LDA": -2.21, "HSE06": -2.67}, "about_the_edges": "Against the vacuum beside each face. The film's own edges are its last filled and first empty levels, wherever in the film they lie. The crystal's edges are those of the bulk, placed by the mean potential at the middle layers' cations, so they leave out surface states and confinement.", "the_film's_own_edges": {"r²SCAN+rVV10": {"top": {"ionisation_energy": 4.31, "electron_affinity": 1.5}, "bottom": {"ionisation_energy": 6.75, "electron_affinity": 3.94}, "gap": 2.81}, "one-shot HSE06": {"top": {"ionisation_energy": 5.07, "electron_affinity": 1.25}, "bottom": {"ionisation_energy": 7.51, "electron_affinity": 3.69}, "gap": 3.82}, "HSE06": {"top": {"ionisation_energy": 4.79, "electron_affinity": 1.3}, "bottom": {"ionisation_energy": 7.45, "electron_affinity": 3.97}, "gap": 3.48}}, "the_crystal's_edges": {"r²SCAN+rVV10": {"top": {"ionisation_energy": 5.1, "electron_affinity": 0.6}, "bottom": {"ionisation_energy": 7.54, "electron_affinity": 3.03}, "gap": 4.5}, "one-shot HSE06": {"top": {"ionisation_energy": 5.85, "electron_affinity": 0.13}, "bottom": {"ionisation_energy": 8.28, "electron_affinity": 2.56}, "gap": 5.72}, "HSE06": {"top": {"ionisation_energy": 5.64, "electron_affinity": 0.01}, "bottom": {"ionisation_energy": 8.31, "electron_affinity": 2.67}, "gap": 5.63}}, "change_in_the_crystal's_ionisation_energy_from_the_bare_film_as_the_faces'_mean": {"r²SCAN+rVV10": -0.34, "one-shot HSE06": -0.34, "HSE06": -0.39, "methods_agree_on_the_sign": "yes"}}, "r²SCAN+rVV10_structure": {"about": "Coordinations are Hoppe's effective ones, with their weighted bond lengths. An anion's charge is Bader's, with its hydrogens'. A face's anions are those down to 1.2 Å under its outer layer of cations.", "space_group_within_0.05_A": "P1", "its_cut_leaves_two_like_faces": false, "the_crystal": {"coordination": 6.8, "bond_A": 2.139, "bader_charge_e": 2.67, "anions": ["4 O on 3 cations at 2.11 Å, -1.33 e", "4 O on 4 cations at 2.18 Å, -1.34 e"]}, "layers_of_cations_from_the_top": {"coordination": [4.6, 6.2, 6.4, 6.5, 6.8, 6.9, 6.5, 5.2], "bond_A": [2.04, 2.117, 2.132, 2.136, 2.16, 2.157, 2.133, 2.082], "bader_charge_e": [2.58, 2.65, 2.65, 2.66, 2.67, 2.66, 2.65, 2.57]}, "spacings_between_them_A": [1.702, 1.861, 1.771, 1.868, 1.732, 1.821, 1.662], "their_changes_from_the_crystal's_percent": [-6.4, 2.4, -2.6, 2.7, -4.7, 0.1, -8.6], "each_face's_anions_and_any_foreign_ones_inside": {"top": ["1 O on 2 cations at 2.06 Å, -1.34 e", "3 O on 3 cations at 2.13 Å, -1.31 e"], "bottom": ["2 O on 2 cations at 2.04 Å, -1.28 e", "2 O on 3 cations at 2.10 Å, -1.28 e"]}, "cell_A": [[5.039, 0.0, 0.0], [0.0, 7.304, 0.0], [0.0, 0.0, 28.3]], "fractional_positions": {"O": "0.6890 0.0020 0.7519; 0.5229 0.4807 0.7381; 0.0089 0.5347 0.7326; 0.1171 0.2036 0.7022; 0.4466 0.7355 0.6754; 0.9347 0.8378 0.6709; 0.5596 0.2339 0.6689; 0.9311 0.4783 0.6383; 0.4651 0.4956 0.6070; 0.5614 0.9811 0.6064; 0.0895 0.1159 0.6051; 0.1000 0.7544 0.5789; 0.4512 0.2424 0.5423; 0.9166 0.3903 0.5420; 0.5641 0.7503 0.5407; 0.9116 0.0233 0.5152; 0.1112 0.6747 0.4854; 0.5427 0.5000 0.4786; 0.4478 0.0158 0.4754; 0.0831 0.2857 0.4472; 0.8898 0.9562 0.4215; 0.4466 0.7796 0.4138; 0.5370 0.2812 0.4101; 0.8906 0.5910 0.4048; 0.4287 0.5407 0.3509; 0.5564 0.0375 0.3494; 0.0717 0.1908 0.3452; 0.1144 0.8433 0.3390; 0.8956 0.5334 0.3097; 0.5612 0.8028 0.2890; 0.4637 0.2835 0.2807; 0.1313 0.8398 0.2481", "Hf": "0.7628 0.2596 0.7285; 0.2710 0.4656 0.6765; 0.7439 0.7191 0.6072; 0.2736 0.9780 0.5407; 0.7295 0.2380 0.4765; 0.2684 0.5199 0.4191; 0.7338 0.7701 0.3545; 0.2949 0.0263 0.2919", "Zr": "0.7371 0.7351 0.7264; 0.2675 0.9985 0.6582; 0.7376 0.2588 0.5959; 0.2794 0.5193 0.5372; 0.7416 0.7774 0.4695; 0.2544 0.0484 0.4044; 0.6992 0.3151 0.3403; 0.2430 0.6230 0.2855"}}, "notes_on_the_results": {"doubts": ["By formal charges, the crystal's polarisation and any moved ions leave over 11 μC/cm² on each face. So its energy and stress include those of the field and the changed polarisation throughout it, and aren't its faces' own.", "Any faces with which it leaves its phase are passed over, so its faces needn't be those that it has at other thicknesses.", "The like films of HfO2 and ZrO2 take a lower and more distorted form, with which this one fails our marks.", "The bare film that its change counts from is only metastable, 0.21 J/m² over one that has left the phase, in r²SCAN+rVV10.", "So large a shift in its middle needn't mean that it's more polar, since like films of ours become centrosymmetric at about twice the crystal's, as two opposed polar halves with a wall between.", "No barrier towards the lower film was calculated, so this one may only rest on a shoulder on the way there."]}, "run_times": ["a crystal's r²SCAN+rVV10 relaxation in VASP, with steps from PET-MAD, 5 runs (12 to 24 atoms): 246 to 776 s each on 16 vCPUs (AMD EPYC, Intel Xeon).", "a search of the faces with the learned potential PET-MAD, 5 runs (48 atoms): 270 to 481 s each on 16 vCPUs (AMD EPYC, Intel Xeon).", "a film's r²SCAN+rVV10 relaxation in VASP, with steps from PET-MAD, 8 runs (48 atoms): 386 to 1,364 s each on 16 vCPUs (AMD EPYC, Intel Xeon).", "relaxations with the learned potential PET-MAD, 6 runs (48 atoms): 37 to 91 s each on 8 vCPUs (AMD EPYC, Intel Xeon).", "a film's single points in VASP, in r²SCAN+rVV10, r²SCAN, PBEsol and the LDA, with Bader's charges by critic2, 2 runs (48 atoms): 780 to 1,227 s each on 16 vCPUs (AMD EPYC).", "a film's one-shot HSE06 single point in VASP, after one in r²SCAN+rVV10, 2 runs (48 atoms): 612 to 791 s each on 16 vCPUs (AMD EPYC).", "a film's HSE06 single point in VASP, after one in r²SCAN+rVV10, 2 runs (48 atoms): 4,963 to 5,408 s each on 32 vCPUs (AMD EPYC, Intel Xeon).", "a crystal's single points in VASP, in r²SCAN+rVV10, r²SCAN, PBEsol and the LDA, with Bader's charges by critic2 (12 atoms): 143 s on 8 vCPUs (Intel Xeon).", "a crystal's one-shot HSE06 single point in VASP, after one in r²SCAN+rVV10, 3 runs (12 atoms): 174 to 288 s each on 8 vCPUs (AMD EPYC).", "a crystal's HSE06 single point in VASP, after one in r²SCAN+rVV10, 3 runs (12 atoms): 929 to 1,161 s each on 32 vCPUs (AMD EPYC).", "a crystal's single points in VASP, in r²SCAN+rVV10, r²SCAN, PBEsol and the LDA, with Bader's charges by critic2, 2 runs (12 atoms): 169 to 322 s each on 16 vCPUs (AMD EPYC)."]}